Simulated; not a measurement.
{"formula": "DyMn2", "space_group": "Cmcm", "property": "relaxed structure and formation energy", "method": {"name": "r²SCAN", "program": "our DFT code", "known_error": "On magnetic metals in our tests, it missed measured formation enthalpies by 0.08 eV per atom and volumes by 2% on average. Its competing phases and elements may have used any of our builds. Put on one zero, their energies agreed within 0.13 meV per atom in nine of ten, but about one magnetic run in fifty ended in another state."}, "notes": ["The hull is built from a list of measured and predicted phases of these elements, in the same method. Most of those were relaxed by a learned potential and then loosely by DFT, which in a few left the potential's cell as it was.", "The states at the Fermi level are averaged over about 0.1 eV.", "A label such as Mn1 counts that element's sites, in the structure's order.", "Dy is calculated as trivalent, with its 4f electrons held in the core, so their moment and levels are left out. Its PAW file is pslibrary's, regenerated with an added f projector that was set by agreement with VASP.", "Holding 4f in the core leaves false steps in formation energy from one lanthanide to the next. The energy above the hull mostly cancels these steps. A frozen 4f shell overstates the lanthanides' contraction.", "A non-collinear magnetic order, of which none was calculated, may be lower.", "r²SCAN can give a metal moments that are too large, or that the real one lacks, and can choose the wrong order.", "r²SCAN's large moments on Mn made several metals' volumes over 5% too large in our tests."], "structure": {"cell": {"a": 5.534, "b": 9.407, "c": 8.945}, "sites": [["Dy", "8f", 0, 0.3299, 0.0633], ["Mn", "4a", 0, 0, 0], ["Mn", "4c", 0, 0.8177, 0.25], ["Mn", "8g", 0.2479, 0.0709, 0.25]], "relaxed_in": "r²SCAN", "before_relaxation": {"source": "a calculated one from the Materials Project", "space_group": "P6_3/mmc", "cell": {"a": 5.015, "c": 8.718}, "sites": [["Dy", "4f", "1/3", "2/3", 0.0651], ["Mn", "2a", 0, 0, 0], ["Mn", "6h", 0.8309, 0.6618, 0.25]]}}, "values": {"formation_energy_eV_per_atom": -0.086, "energy_above_hull_meV_per_atom": 12, "band_gap_eV": 0.0, "states_at_fermi_level_per_eV_per_atom": 0.8, "unenhanced_sommerfeld_coefficient_mJ_per_K2_per_mol_of_atoms": 1.89, "density_g_per_cm3": 7.77, "volume_Å3_per_atom": 19.4, "magnetic_order_without_4f_moments": "ferrimagnetic", "kind_of_order_is_decided_in_this_method": true, "net_moment_without_4f_moments_μB_per_formula_unit": 0.03, "dimensions_of_bonding": 3, "is_polar": false, "nearest_neighbours_Å": {"Mn–Mn": 2.71, "Dy–Mn": 3.13}, "neighbours": {"Dy": "12 Mn at 3.13 to 3.27 Å and 4 Dy (1 at 3.34, 2 at 3.35 and 1 at 3.39 Å)", "Mn1": "6 Mn (4 at 2.71 and 2 at 2.82 Å) and 6 Dy (2 at 3.15 and 4 at 3.25 Å) [icosahedron]", "Mn2": "6 Mn (2 at 2.71, 2 at 2.75 and 2 at 2.82 Å) and 6 Dy (2 at 3.13 and 4 at 3.23 Å) [icosahedron]", "Mn3": "6 Mn at 2.71 to 2.79 Å and 6 Dy (2 at 3.14, 2 at 3.26 and 2 at 3.27 Å) [icosahedron]"}, "lowest_mixture_of_other_formulas": [{"formula": "Dy2Mn7", "space_group": "C2", "share_of_atoms": 0.857, "formation_energy_eV_per_atom": -0.075, "structure_is_by_analogy": true}, {"formula": "Dy", "share_of_atoms": 0.143}], "energy_above_that_mixture_meV_per_atom": -21}, "notes_on_the_results": {"notes": ["DFT reaches this structure both by itself and after a learned potential has taken the relaxation's first steps. No distortion of lower symmetry was looked for, except any that an order of spins or orbitals brings, so the crystal may be unstable against one.", "The crystal's relaxation began in space group P6_3/mmc with 12 atoms in the primitive cell, and didn't keep that symmetry.", "The formation energy is relative to hcp Dy (taken without spin, though weak 5d moments would lower that metal by about 20 meV per atom in r²SCAN with 4f frozen) and antiferromagnetic δ-Mn (lower in r²SCAN than its usual form).", "The crystal lies 12 meV per atom above another structure of this formula, one from the Materials Project in space group Fd-3m. That structure has a formation energy of −0.097 eV per atom and 19.9 Å³ per atom, and is listed with 6 atoms in its primitive cell. On its own mesh of k-points, that structure's gap is zero in r²SCAN. The Materials Project or the COD lists a sample in that space group.", "Its opposed Mn moments are equal, as in an antiferromagnet, and it counts as ferrimagnetic only because no symmetry relates their sites."]}, "run_times": {"relaxation_and_ground_state": ["The learned potential PET-OMat, first guess at the structure, which DFT may not use (12 atoms): 8 s on 4 vCPUs (Intel Xeon).", "Our DFT code, r²SCAN single point, 9 runs (12 atoms, spin-polarised): from 20 s (75 k-points) to 50 s (320 k-points, light settings) on 4 vCPUs (AMD EPYC), summing to 5.5 min.", "Our DFT code, r²SCAN relaxation, 11 runs (spin-polarised): from 11 s (12 atoms, 75 k-points, 2 steps) to 88 s (24 atoms, 90 k-points, 11 steps) on 16 vCPUs (AMD EPYC), summing to 8.0 min.", "Our DFT code, r²SCAN relaxation (12 atoms, 81 k-points, spin-polarised, 7 steps): 43 s on 4 vCPUs (AMD EPYC).", "Our DFT code, r²SCAN single point, 11 runs (12 atoms, spin-polarised, light settings): from 18 s to 40 s (both of those: 245 k-points) on 4 vCPUs (AMD EPYC), summing to 4.5 min.", "Our DFT code, r²SCAN single point, 60 runs (spin-polarised): from 7 s (12 atoms, 245 k-points, light settings) to 61 s (12 atoms, 600 k-points) on 16 vCPUs, summing to 23 min.", "Our DFT code, r²SCAN single point, 12 runs (spin-polarised): from 10 s (12 atoms, 245 k-points, light settings) to 58 s (24 atoms, 192 k-points) on 16 vCPUs (AMD EPYC), summing to 5.6 min.", "Our DFT code, r²SCAN relaxation, 2 runs (24 atoms, 90 k-points, spin-polarised, 8 steps): 61 to 64 s each on 16 vCPUs (AMD EPYC).", "Our DFT code, r²SCAN single point with band energies (12 atoms, 600 k-points, bands at 188 k-points, spin-polarised): 45 s on 16 vCPUs (AMD EPYC).", "Together these used 11 vCPU-hours."]}}